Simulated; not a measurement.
{"formula": "BaScMg2", "space_group": "P4/mmm", "property": "electric field gradients and quadrupole couplings", "method": {"name": "r²SCAN", "program": "dft", "known_error": "In our tests on 74 crystals, none a known magnet or with a U, 83 quadrupole couplings lay typically 10% from the measured ones, but small ones can be far off, and in four salts with nearly degenerate d orbitals Fe's Mössbauer splittings were mostly 1.6 to 3 times too large."}, "notes": ["The gradients are for atoms at rest. Vzz is the tensor's principal value of largest size. A coupling is the size of eQVzz/h, for the isotope's tabulated quadrupole moment Q (Stone, IAEA, INDC(NDS)-0833, 2021).", "The gradients are those of the magnetic state, whose order, uneven filling of the orbitals or slight distortion can give a site a gradient or an asymmetry that the structure's symmetry forbids. Where it makes a site's atoms differ, the largest is given. An NQR line leaves out the hyperfine field of that order, which would split it."], "caution": "Some of these results are doubtful; see the notes after them.", "structure": {"cell": {"a": 3.789, "c": 8.598}, "sites": [["Ba", "1a", 0, 0, 0], ["Sc", "1b", 0, 0, 0.5], ["Mg", "2h", 0.5, 0.5, 0.3081]], "relaxed_in": "r²SCAN", "starting_structure": "a calculated one from the Alexandria database"}, "values": {"sites": {"Ba": {"Vzz_1e21_V_per_m2": -14.7, "asymmetry": 0.0, "isotope": "137Ba", "quadrupole_coupling_size_MHz": 83.9, "highest_NQR_line_MHz": 42.0}, "Sc": {"Vzz_1e21_V_per_m2": 2.63, "asymmetry": 0.0, "Vzz_axis": "along c", "isotope": "45Sc", "quadrupole_coupling_size_MHz": 14.0, "highest_NQR_line_MHz": 3.0}, "Mg": {"Vzz_1e21_V_per_m2": -0.29, "asymmetry": 0.0, "isotope": "25Mg", "quadrupole_coupling_size_MHz": 1.41, "highest_NQR_line_MHz": 0.423}}}, "ground_state": {"method": "r²SCAN", "program": "dft", "energy_above_hull_meV_per_atom": 92, "magnetic_order": "ferromagnetic", "kind_of_order_is_decided_in_this_method": false}, "notes_on_the_results": {"notes": ["At Ba and Mg, a coarser mesh of k-points may change the gradient by up to a quarter, or by 0.04 × 10²¹ V/m² where it is small.", "The remaining notes are on the crystal's structure and ground state.", "The magnetic order is undecided, since the lowest states are too close to rank with confidence. DFT often gives a metal weak moments that the real one lacks, so this one's may not be real."]}, "run_times": {"this_property": ["r²SCAN single point with electric field gradients, 2 runs (4 atoms, spin-polarised): 33 s (3,150 k-points) and 73 s (7,938 k-points) on 16 vCPUs (Intel Xeon)."]}}